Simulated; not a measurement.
{"formula": "Mg2HgS3", "space_group": "Fdd2", "property": "phonon spectrum", "method": {"name": "harmonic phonons by finite displacements in r²SCAN", "program": "The DFT code for the forces and phonopy 4.13 for the interpolation, with our own scripts for the force constants and sums", "known_error": "In our tests of r²SCAN on insulators without moments, the highest optical frequency at Γ, without any longitudinal shift, was typically 1.3% from the measured one (91 crystals) and the entropy at 298 K 1.2% (62), with nine in ten within about 6 and 4%, but one soft polar mode was 30% too low."}, "notes": ["The force constants are from frozen waves at 5 distinct wavevectors, on a superlattice that is at least 14 Å across.", "The LO–TO splitting is from Born charges and ε∞ found by perturbation theory with r²SCAN.", "The optical frequencies at Γ are without the shift of the longitudinal modes.", "The sums over the modes are given whether or not the crystal survives to each temperature, and leave out anharmonicity and thermal expansion.", "An instability between the calculated wavevectors could be missed, as could a weak one to a uniform strain.", "The Debye temperature is that of a Debye spectrum with the same mean frequency, and can lie far from the usual one, which rests on the sound waves.", "The dispersion's lines are in the reciprocal axes of the conventional cell, and run from Γ up to the wave that doubles the primitive cell. A point with * is interpolated, which is least sure for the lowest branches, and can make a real mode imaginary. At ζ = 0 the longitudinal modes have their shift for that direction.", "Wavevectors q are in the reciprocal axes of the conventional cell. After ≡ comes the shortest equivalent one.", "The values leave out spin–orbit coupling.", "The remaining notes are on the crystal's structure and ground state.", "The gap in r²SCAN is typically 20 to 30% too narrow, by our tests."], "structure": {"cell": {"a": 8.116, "b": 24.353, "c": 11.504}, "sites": [["Mg", "8a", 0, 0, 0], ["Mg", "8a", 0, 0, 0.4986], ["Mg", "16b", 0.0015, 0.1657, 0.4978], ["Hg", "16b", 0.0004, 0.3312, 0.4989], ["S", "16b", 0, 0.2455, 0.3684], ["S", "16b", 0.0102, 0.0811, 0.875], ["S", "16b", 0.0092, 0.4173, 0.8775]], "relaxed_in": "r²SCAN", "starting_structure": "a calculated one from the Alexandria database"}, "values": {"has_imaginary_modes": false, "highest_frequency_cm-1": 402, "optical_frequencies_at_gamma_cm-1": [29, 31, 33, 35, 43, 44, 44, 45, 55, 60, 69, 72, 78, 96, 100, 100, 115, 119, 124, 136, 146, 147, 149, 159, 177, 181, 192, 201, 218, 219, 225, 232, 236, 240, 244, 245, 260, 262, 268, 270, 272, 276, 278, 278, 286, 309, 309, 318, 320, 324, 327, 328, 329, 332, 337, 338, 339, 341, 341, 342, 343, 345, 346, 347, 349, 351, 352, 371, 379], "highest_longitudinal_frequency_at_gamma_cm-1": 402, "frequencies_at_zone_boundary_cm-1": {"q = (0, 1, 0)": [20, 20, 28, 28, 34, 34, 37, 37, 45, 45, 50, 50, 66, 66, 80, 80, 96, 96, 99, 99, 124, 124, 135, 135, 142, 142, 182, 182, 189, 189, 209, 209, 227, 227, 230, 230, 245, 245, 250, 250, 267, 267, 268, 268, 278, 278, 281, 281, 317, 317, 317, 317, 326, 326, 332, 332, 337, 337, 339, 339, 340, 340, 342, 342, 344, 344, 351, 351, 354, 354, 394, 394], "q = (1/2, 1/2, 1/2)": [28, 32, 33, 34, 37, 38, 40, 41, 49, 51, 53, 56, 80, 87, 97, 102, 104, 112, 116, 123, 124, 125, 134, 142, 152, 161, 164, 179, 185, 191, 204, 207, 215, 219, 222, 231, 236, 243, 246, 250, 253, 259, 263, 265, 266, 269, 272, 277, 318, 321, 322, 323, 326, 332, 335, 336, 337, 340, 341, 343, 344, 345, 346, 346, 347, 348, 350, 350, 360, 370, 375, 382], "q = (1, 0, 0) ≡ (0, 1, 1)": [30, 30, 32, 32, 37, 37, 39, 39, 46, 46, 51, 51, 86, 86, 94, 94, 105, 105, 109, 109, 112, 112, 131, 131, 161, 161, 175, 175, 182, 182, 198, 198, 217, 217, 225, 225, 241, 241, 249, 249, 251, 251, 266, 266, 274, 274, 280, 280, 328, 328, 330, 330, 334, 334, 335, 335, 337, 337, 340, 340, 341, 341, 342, 342, 344, 344, 352, 352, 367, 367, 375, 375], "q = (0, 0, 1)": [30, 30, 32, 32, 38, 38, 39, 39, 46, 46, 50, 50, 86, 86, 101, 101, 102, 102, 108, 108, 112, 112, 129, 129, 157, 157, 175, 175, 188, 188, 205, 205, 206, 206, 228, 228, 242, 242, 247, 247, 254, 254, 262, 262, 273, 273, 284, 284, 324, 324, 331, 331, 333, 333, 336, 336, 336, 336, 340, 340, 342, 342, 345, 345, 348, 348, 350, 350, 357, 357, 380, 380]}, "dispersion_cm-1": {"(ζ, 0, 0)": {"ζ = 0": [0, 0, 0, 29, 32, 33, 35, 43, 44, 44, 45, 55, 60, 72, 72, 78, 96, 100, 101, 115, 119, 124, 137, 146, 147, 149, 160, 177, 181, 196, 201, 218, 223, 225, 232, 236, 244, 244, 245, 260, 262, 268, 271, 272, 276, 278, 278, 286, 309, 314, 318, 320, 324, 327, 328, 329, 335, 337, 338, 339, 341, 341, 343, 345, 346, 347, 348, 351, 351, 371, 379, 398], "ζ = 1/2*": [27, 29, 32, 34, 38, 38, 40, 44, 46, 47, 55, 61, 80, 90, 97, 98, 104, 111, 114, 119, 124, 125, 135, 138, 141, 165, 168, 183, 186, 197, 200, 206, 210, 214, 223, 233, 233, 242, 245, 255, 257, 259, 261, 267, 269, 271, 273, 277, 316, 318, 319, 323, 324, 335, 336, 336, 337, 340, 341, 343, 344, 345, 345, 346, 347, 351, 352, 358, 359, 366, 370, 383], "ζ = 1": [30, 30, 32, 32, 37, 37, 39, 39, 46, 46, 51, 51, 86, 86, 94, 94, 105, 105, 109, 109, 112, 112, 131, 131, 161, 161, 175, 175, 182, 182, 198, 198, 217, 217, 225, 225, 241, 241, 249, 249, 251, 251, 266, 266, 274, 274, 280, 280, 328, 328, 330, 330, 334, 334, 335, 335, 337, 337, 340, 340, 341, 341, 342, 342, 344, 344, 352, 352, 367, 367, 375, 375]}, "(0, ζ, 0)": {"ζ = 0": [0, 0, 0, 29, 31, 33, 35, 43, 44, 44, 45, 55, 60, 69, 73, 81, 96, 100, 100, 115, 119, 125, 136, 146, 147, 149, 159, 181, 181, 192, 201, 218, 219, 225, 232, 240, 243, 243, 245, 261, 262, 268, 270, 271, 276, 278, 279, 286, 309, 312, 320, 322, 324, 327, 328, 331, 332, 337, 338, 341, 341, 341, 342, 344, 346, 347, 349, 350, 351, 371, 379, 400], "ζ = 1/2*": [11, 17, 27, 30, 30, 33, 35, 40, 42, 45, 47, 53, 62, 68, 74, 84, 91, 97, 100, 115, 124, 124, 130, 140, 142, 146, 173, 182, 184, 193, 201, 217, 222, 224, 231, 238, 242, 246, 247, 255, 266, 268, 269, 271, 275, 278, 280, 284, 312, 313, 321, 322, 325, 327, 328, 332, 332, 337, 338, 340, 340, 341, 342, 344, 345, 346, 350, 351, 351, 362, 386, 398], "ζ = 1": [20, 20, 28, 28, 34, 34, 37, 37, 45, 45, 50, 50, 66, 66, 80, 80, 96, 96, 99, 99, 124, 124, 135, 135, 142, 142, 182, 182, 189, 189, 209, 209, 227, 227, 230, 230, 245, 245, 250, 250, 267, 267, 268, 268, 278, 278, 281, 281, 317, 317, 317, 317, 326, 326, 332, 332, 337, 337, 339, 339, 340, 340, 342, 342, 344, 344, 351, 351, 354, 354, 394, 394]}, "(0, 0, ζ)": {"ζ = 0": [0, 0, 0, 29, 31, 33, 35, 43, 44, 45, 45, 55, 66, 69, 72, 78, 98, 100, 100, 115, 119, 124, 136, 146, 147, 149, 159, 177, 181, 192, 201, 219, 222, 225, 232, 236, 240, 244, 254, 260, 262, 268, 270, 272, 278, 278, 282, 286, 309, 309, 318, 324, 325, 327, 328, 329, 332, 337, 339, 339, 341, 341, 342, 343, 345, 346, 347, 349, 351, 371, 379, 402], "ζ = 1/2*": [20, 29, 29, 32, 33, 35, 36, 39, 44, 45, 48, 54, 75, 76, 86, 93, 95, 98, 106, 114, 118, 118, 125, 135, 135, 168, 175, 181, 184, 195, 196, 210, 219, 220, 227, 228, 239, 244, 245, 257, 257, 260, 263, 269, 270, 278, 281, 283, 315, 316, 328, 329, 329, 333, 334, 334, 337, 337, 339, 340, 341, 342, 344, 344, 344, 345, 351, 352, 356, 365, 368, 396], "ζ = 1": [30, 30, 32, 32, 38, 38, 39, 39, 46, 46, 50, 50, 86, 86, 101, 101, 102, 102, 108, 108, 112, 112, 129, 129, 157, 157, 175, 175, 188, 188, 205, 205, 206, 206, 228, 228, 242, 242, 247, 247, 254, 254, 262, 262, 273, 273, 284, 284, 324, 324, 331, 331, 333, 333, 336, 336, 336, 336, 340, 340, 342, 342, 345, 345, 348, 348, 350, 350, 357, 357, 380, 380]}}, "density_of_states": {"bin_width_cm-1": 25, "percent_of_modes": [1, 14, 3, 5, 8, 5, 2, 5, 6, 7, 10, 2, 4, 22, 5, 2, 0]}, "mean_frequency_cm-1": 215, "mean_frequency_by_element_cm-1": {"Mg": 258, "Hg": 57, "S": 238}, "debye_temperature_of_the_mean_frequency_K": 412, "widest_gap_cm-1": 23, "branch_groups": [{"branches": 48, "range_cm-1": [0, 286], "kinetic_energy_percent": {"S": 53, "Hg": 25, "Mg": 22}}, {"branches": 24, "range_cm-1": [309, 402], "kinetic_energy_percent": {"Mg": 57, "S": 43}}], "zero_point_energy_meV_per_atom": 39.9, "vibrational_free_energy_meV_per_atom": {"50 K": 39, "100 K": 35, "200 K": 17, "298 K": -11, "600 K": -137, "1000 K": -363}, "vibrational_entropy_J_per_K_mol_atoms": {"50 K": 5.0, "100 K": 11.4, "200 K": 22.8, "298 K": 31.3, "600 K": 47.7, "1000 K": 60.3}, "isochoric_heat_capacity_J_per_K_mol_atoms": {"50 K": 6.4, "100 K": 12.7, "200 K": 19.9, "298 K": 22.4, "600 K": 24.3, "1000 K": 24.7}, "isochoric_specific_heat_at_298_K_J_per_g_K": 0.389, "mean_on_site_force_constant_N_per_m": {"Mg": 111, "Hg": 70, "S": 123}, "rms_displacement_along_one_axis_at_298_K_Å": {"Mg": 0.122, "Hg": 0.158, "S": 0.117}, "rms_displacement_along_one_axis_at_0_K_Å": {"Mg": 0.06, "Hg": 0.045, "S": 0.054}, "rms_displacement_by_axis_at_298_K_Å": {"Mg": {"a": 0.126, "b": 0.118, "c": 0.122}, "Hg": {"a": 0.159, "b": 0.154, "c": 0.16}, "S": {"a": 0.121, "b": 0.114, "c": 0.117}}}, "ground_state": {"method": "r²SCAN", "program": "dft", "energy_above_hull_meV_per_atom": 34, "magnetic_order": "none"}, "notes_on_the_results": {"notes": ["The zone's boundary is listed only where a wave doubles the cell. The softest mode there has 70% of its kinetic energy on Hg and 21% on S, and moves the atoms mostly along a. Hg moves furthest."]}, "run_times": {"this_property": ["r²SCAN single point, 166 runs: from 16 s (24 atoms, 72 k-points) to 3.7 min (48 atoms, 36 k-points) on 16 vCPUs (AMD EPYC), summing to 2.4 h.", "r²SCAN DFPT permittivity and Born charges with their ground state (24 atoms, 32 k-points, further k-points of its own for the field's response): 2.0 min on 16 vCPUs (AMD EPYC).", "phonopy, phonon spectrum and thermal properties from given force constants (24 atoms): 15 s on 4 vCPUs (Intel Xeon).", "phonopy, phonon density of states from given force constants (24 atoms): 5 s on 4 vCPUs (Intel Xeon).", "phonopy, phonon dispersion from given force constants (24 atoms): 3 s on 4 vCPUs (Intel Xeon).", "Together these used 40 vCPU-hours."]}}